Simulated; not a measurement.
{"formula": "Sr2MgSbAs", "space_group": "Cmc2_1", "property": "Raman spectrum", "method": {"name": "harmonic modes at Γ, from force constants by displacements in r²SCAN+rVV10, and Born charges and Raman tensors by perturbation theory in r²SCAN, with Placzek's formula for a powder's areas at 532 nm and 300 K, off resonance", "program": "The DFT code, with our own scripts for the modes, their symmetries and their areas", "known_error": "In our tests on 40 insulators, half of 110 measured Raman lines were met within 1.4%, and nine in ten within 7%; the line of largest area was the one that is measured strongest in 8 of 10 crystals (whose spectra we took from memory), and no efficiency was set against a measured one."}, "notes": ["Strongest means of largest area. Widths aren't calculated, and a narrow line may stand taller.", "Only a few kinds of bond are examined in naming a mode's motion, so it may also stretch others.", "Stability away from Γ wasn't calculated.", "The values leave out spin–orbit coupling.", "The remaining notes are on the crystal's structure and ground state.", "The gap in r²SCAN+rVV10 is typically 20 to 30% too narrow, by our tests."], "caution": "Some of these results are doubtful; see the notes after them.", "structure": {"cell": {"a": 4.555, "b": 17.025, "c": 8.041}, "sites": [["Sr", "4a", 0, 0.0393, 0], ["Sr", "4a", 0, 0.2129, 0.3603], ["Mg", "4a", 0, 0.403, 0.1572], ["Sb", "4a", 0, 0.4332, 0.7966], ["As", "4a", 0, 0.1697, 0.7377]], "relaxed_in": "r²SCAN+rVV10", "starting_structure": "a calculated one from the Open Quantum Materials Database"}, "values": {"lines_allowed_by_symmetry": 27, "strongest_line_cm-1": 137, "strongest_line_percent_of_area": 22, "strongest_line_efficiency_1e-9_per_cm_per_sr": 570, "total_efficiency_1e-9_per_cm_per_sr": 2600, "lines": [{"frequency_cm-1": 56, "symmetry": "A1", "area_percent_of_strongest": 33, "kinetic_energy_and_motion": "Sr 42%, Sb 41%, As 15%"}, {"frequency_cm-1": 78, "symmetry": "A2", "area_percent_of_strongest": 16, "kinetic_energy_and_motion": "Sr 64%, Sb 20%"}, {"frequency_cm-1": 81, "symmetry": "B2", "area_percent_of_strongest": "<1", "kinetic_energy_and_motion": "Sr 56%, As 24%, Sb 15%"}, {"frequency_cm-1": 87, "symmetry": "B1", "area_percent_of_strongest": "<1", "kinetic_energy_and_motion": "Sr 71%, Sb 20%"}, {"frequency_cm-1": 88, "symmetry": "A1", "area_percent_of_strongest": 37, "kinetic_energy_and_motion": "Sr 60%, As 22%, Sb 17%"}, {"frequency_cm-1": 91, "symmetry": "A1", "area_percent_of_strongest": 15, "kinetic_energy_and_motion": "Sr 80%"}, {"frequency_cm-1": 105, "symmetry": "B2", "area_percent_of_strongest": 4, "kinetic_energy_and_motion": "Sr 41%, As 32%, Sb 22%"}, {"frequency_cm-1": 106, "symmetry": "A2", "area_percent_of_strongest": 17, "kinetic_energy_and_motion": "Sb 57%, As 35%"}, {"frequency_cm-1": 113, "symmetry": "A2", "area_percent_of_strongest": "<1", "kinetic_energy_and_motion": "Sr 84%"}, {"frequency_cm-1": 114, "symmetry": "B2", "area_percent_of_strongest": 3, "kinetic_energy_and_motion": "Sb 61%, Sr 35%"}, {"frequency_cm-1": 116, "symmetry": "A2", "area_percent_of_strongest": 5, "kinetic_energy_and_motion": "Sr 50%, As 28%, Sb 16%"}, {"frequency_cm-1": 118, "symmetry": "B1", "area_percent_of_strongest": 5, "kinetic_energy_and_motion": "As 44%, Sr 25%, Sb 20%"}, {"frequency_cm-1": 120, "symmetry": "A1", "area_percent_of_strongest": 41, "kinetic_energy_and_motion": "Sb 63%, Sr 28%"}, {"frequency_cm-1": 123, "symmetry": "B2", "area_percent_of_strongest": 9, "kinetic_energy_and_motion": "Sr 60%, Sb 25%"}, {"frequency_cm-1": 132, "symmetry": "A1", "area_percent_of_strongest": 37, "kinetic_energy_and_motion": "Sr 58%, As 25%, Sb 16%"}, {"frequency_cm-1": 137, "symmetry": "A1", "area_percent_of_strongest": 100, "kinetic_energy_and_motion": "Sr 52%, As 25%, Sb 18%"}, {"frequency_cm-1": 141, "symmetry": "B1", "area_percent_of_strongest": 5, "kinetic_energy_and_motion": "Sr 59%, Sb 30%"}, {"frequency_cm-1": 142, "symmetry": "B2", "area_percent_of_strongest": 11, "kinetic_energy_and_motion": "Sb 38%, Sr 37%, As 18%"}, {"frequency_cm-1": 143, "symmetry": "B2", "area_percent_of_strongest": 2, "kinetic_energy_and_motion": "Sr 68%, As 29%"}, {"frequency_cm-1": 156, "symmetry": "A1", "area_percent_of_strongest": 6, "kinetic_energy_and_motion": "As 66%, Sr 28%"}, {"frequency_cm-1": 160, "symmetry": "B2", "area_percent_of_strongest": 4, "kinetic_energy_and_motion": "As 60%, Sr 38%"}, {"frequency_cm-1": 186, "symmetry": "A1", "area_percent_of_strongest": 13, "kinetic_energy_and_motion": "Mg 88%"}, {"frequency_cm-1": 216, "symmetry": "B2", "area_percent_of_strongest": 5, "kinetic_energy_and_motion": "Mg 79%, Sr 18%"}, {"frequency_cm-1": 255, "symmetry": "B2", "area_percent_of_strongest": 6, "kinetic_energy_and_motion": "Mg 91%"}, {"frequency_cm-1": 258, "symmetry": "B1", "area_percent_of_strongest": 10, "kinetic_energy_and_motion": "Mg 82%, As 17%; stretches Mg–As"}, {"frequency_cm-1": 258, "symmetry": "A2", "area_percent_of_strongest": 6, "kinetic_energy_and_motion": "Mg 83%, As 17%; stretches Mg–As"}, {"frequency_cm-1": 261, "symmetry": "A1", "area_percent_of_strongest": 59, "kinetic_energy_and_motion": "Mg 87%"}], "optical_modes_by_where_symmetry_allows_them": {"Raman": "5A2", "Raman and infrared": "9A1 + 4B1 + 9B2"}, "mean_electronic_permittivity": 7.99}, "ground_state": {"method": "r²SCAN+rVV10", "program": "dft", "energy_above_hull_meV_per_atom": 5, "magnetic_order": "none"}, "notes_on_the_results": {"notes": ["In the vibration at 137 cm⁻¹, with the largest move of an atom taken as 0.1 Å, the first-order changes of length include +0.03 Å for Mg–As (2.67 Å long), +0.03 to +0.06 Å for Mg–Sb (2.94 to 3.01 Å long, and changing most at 3.01), −0.12 to +0.12 Å for Sr–As (3.06 to 3.19 Å long, and changing most at 3.12) and −0.12 to +0.10 Å for Sr–Sb (3.33 to 3.41 Å long, and changing most at 3.33).", "For the three strongest lines, the sites with at least 15% of the kinetic energy are: Sr1 (32%), As (25%), Sr2 (21%) and Sb (18%) in the A1 line at 137 cm⁻¹; Mg (87%) in the A1 line at 261 cm⁻¹; Sb (63%) and Sr2 (17%) in the A1 line at 120 cm⁻¹. An element's sites are numbered in the structure's order.", "With a least direct gap of only 1.34 eV in r²SCAN+rVV10, the Raman strengths are rough, and in our test a gap of 1.2 eV gave ZnO the wrong strongest line. They grow fast as a gap narrows, so any error in the gap shows in them, and a laser of 2.33 eV that is near the real gap, or above it, gives other strengths, by resonance.", "Polar modes are given at their transverse frequencies, with only the Raman area that is scattered within about 15 cm⁻¹ of those. Their longitudinal and oblique waves scatter at other frequencies, up to 280 cm⁻¹, and are left out of the lines, the total and the shares."]}, "run_times": {"this_property": ["r²SCAN+rVV10 finite-difference Γ-point phonons with their ground state (10 atoms, 80 k-points): 96 s on 16 vCPUs (AMD EPYC).", "r²SCAN DFPT permittivity and Born charges with their ground state (10 atoms, 80 k-points, further k-points of its own for the field's response): 62 s on 16 vCPUs (AMD EPYC).", "r²SCAN DFPT Raman tensors and χ⁽²⁾ with their ground state (10 atoms, 75 k-points, 1,183-point k-mesh for the density and further k-points of its own for the field's response): 8.5 min on 16 vCPUs (AMD EPYC).", "Together these used 3.0 vCPU-hours."]}}